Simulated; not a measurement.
{"formula": "Ba2ZrS4", "space_group": "I4/mmm", "property": "Seebeck coefficient against doping and temperature", "of": {"carriers": "holes"}, "method": {"name": "Boltzmann equation at a constant relaxation time, on HSE06's bands with spin–orbit coupling, as our own script fitted them to its levels and r²SCAN's", "program": "The DFT code and BoltzTraP2 26.3.1", "known_error": "In our tests on 16 doped crystals with gaps under 1 eV in r²SCAN, it missed 66 measured coefficients by 20 μV/K in the median, and nine in ten by under 70."}, "notes": ["BoltzTraP2 interpolated the bands from 199 k-points that symmetry leaves distinct, and misses further points near the edges by about 3 meV.", "Each mass is that of one parabolic band with as many holes and the same conductivity or Seebeck coefficient.", "The values without an axis are for grains of all orientations side by side.", "While one sign of carrier conducts, the coefficient depends on how the relaxation time changes with energy, and not on its length. The second set of values has scattering in proportion to the density of states, which in doped crystals missed measurements by more, nearly always falling short, and sometimes had the wrong sign.", "Doping only moves the Fermi level in the static crystal's bands, which is crude at 10²¹ per cm³. Phonon drag and polarons are left out, and whether the crystal can be so doped or so heated isn't calculated."], "caution": "Some of these results are doubtful; see the notes after them.", "values": {"net_doping_per_cm3": [1e+18, 1e+19, 1e+20, 1e+21], "seebeck_coefficient_microvolt_per_K": {"300 K": [580, 383, 196, 85], "600 K": [701, 503, 310, 147], "900 K": [755, 572, 376, 194]}, "seebeck_coefficient_with_scattering_by_density_of_states_microvolt_per_K": {"300 K": [521, 324, 139, -4], "600 K": [615, 417, 222, 53], "900 K": [552, 485, 290, 112]}, "seebeck_coefficient_by_axis_microvolt_per_K": {"a": {"300 K": [579, 382, 195, 92], "600 K": [712, 514, 322, 168], "900 K": [759, 594, 398, 219]}, "c": {"300 K": [580, 383, 198, 80], "600 K": [693, 495, 301, 130], "900 K": [752, 554, 358, 171]}}, "conductivity_over_relaxation_time_1e18_per_ohm_m_s": {"300 K": [0.029, 0.29, 2.8, 22], "600 K": [0.022, 0.22, 2.1, 17], "900 K": [0.016, 0.16, 1.6, 13]}, "conductivity_over_relaxation_time_by_axis_1e18_per_ohm_m_s": {"a": {"300 K": [0.018, 0.18, 1.7, 13], "600 K": [0.014, 0.14, 1.3, 11], "900 K": [0.011, 0.11, 1.1, 9.5]}, "c": {"300 K": [0.052, 0.52, 5.0, 41], "600 K": [0.038, 0.38, 3.7, 29], "900 K": [0.026, 0.26, 2.5, 21]}}, "undoped_seebeck_coefficient_microvolt_per_K": {"900 K": -547}, "undoped_seebeck_coefficient_with_scattering_by_density_of_states_microvolt_per_K": {"900 K": -787}, "undoped_seebeck_coefficient_by_axis_microvolt_per_K": {"a": {"900 K": -688}, "c": {"900 K": 1033}}, "undoped_conductivity_over_relaxation_time_1e18_per_ohm_m_s": {"900 K": 0.004}, "undoped_conductivity_over_relaxation_time_by_axis_1e18_per_ohm_m_s": {"a": {"900 K": 0.0055}, "c": {"900 K": 0.00099}}, "undoped_carriers_of_each_sign_per_cm3": {"900 K": 3.8e+16}, "fermi_level_below_the_valence_band_top_eV": {"300 K": [-0.11, -0.05, 0.02, 0.14], "600 K": [-0.29, -0.17, -0.05, 0.1], "900 K": [-0.51, -0.33, -0.15, 0.05]}, "conductivity_mass_in_electron_masses": {"300 K": [0.96, 0.96, 0.99, 1.3], "600 K": [1.3, 1.3, 1.3, 1.7], "900 K": [1.8, 1.8, 1.8, 2.1]}, "seebeck_mass_in_electron_masses": {"300 K": [2.0, 2.0, 2.0, 3.0], "600 K": [2.5, 2.5, 2.6, 3.0], "900 K": [2.9, 2.9, 2.9, 3.0]}, "highest_power_factor_over_relaxation_time_1e10_W_per_m_K2_s": {"300 K": 16, "600 K": 36, "900 K": 50}, "doping_at_that_power_factor_per_cm3": {"300 K": 1e+21, "600 K": 1e+21, "900 K": 1e+21}, "seebeck_coefficient_at_that_power_factor_microvolt_per_K": {"300 K": 85, "600 K": 149, "900 K": 194}, "with_a_coefficient_of_at_least_100_microvolt_per_K": {"highest_power_factor_over_relaxation_time_1e10_W_per_m_K2_s": {"300 K": 15}, "doping_at_that_power_factor_per_cm3": {"300 K": 6e+20}, "seebeck_coefficient_at_that_power_factor_microvolt_per_K": {"300 K": 101}}, "gap_of_these_bands_eV": 1.35}, "structure": {"cell": {"a": 4.959, "c": 15.761}, "sites": [["Ba", "4e", 0, 0, 0.3582], ["Zr", "2a", 0, 0, 0], ["S", "4c", 0, 0.5, 0], ["S", "4e", 0, 0, 0.1636]], "relaxed_in": "r²SCAN+rVV10", "starting_structure": "a calculated one from the Materials Project"}, "ground_state": {"method": "r²SCAN+rVV10", "program": "dft", "energy_above_hull_meV_per_atom": 0, "magnetic_order": "none"}, "notes_on_the_results": {"notes": ["The bands are r²SCAN's, corrected by a fit to HSE06's own levels at 42 k-points. Near the edges the fit misses a point that is left out of it by about 3 meV, on average.", "The bands have a gap of 1.35 eV, against a gap of 0.90 eV in r²SCAN with spin–orbit coupling.", "Within 0.3 eV of their top, the valence bands have maxima at the zone-boundary point k = (0.5, 0.5, 0) (2 valleys), at Γ (one valley, 0.12 eV lower), at Γ (one valley, 0.15 eV lower), at a point near k = (0.33, 0, 1) (4 valleys, 0.19 eV lower) and further off at other points. Here k is in the reciprocal axes of the conventional cell. Valleys with a barrier of under 15 meV between them count as one.", "The undoped crystal's own electrons and holes change the coefficient by 10 μV/K or more up to 10¹⁸ per cm³ at 900 K, and the second set's often at heavier doping and lower temperature too. Those values hang on the gap, and on giving electrons and holes the same relaxation time.", "The undoped values hang on the gap, and the coefficient above all on the assumption that electrons and holes have the same relaxation time. At 900 K they hold only for a perfect crystal, since a real one's defects can outnumber so few carriers. At 300 and 600 K the gap is too wide for the sums to give them.", "The highest power factor is sought among the dopings of 10¹⁷ to 10²¹ per cm³ that give the coefficient the carriers' own sign, and leave the Fermi level within 0.5 eV of the gap. At 300 and 900 K it is still rising at one of those limits. At 300 K its coefficient is under 100 μV/K in size, so the carriers' own conduction of heat would leave a poor thermoelectric.", "The remaining notes are on the crystal's structure and ground state.", "At its size, the gap in r²SCAN+rVV10 is typically 20 to 40% too narrow, by our tests, and can be under half the real one."]}, "run_times": {"this_property": ["r²SCAN single point, 2 runs (7 atoms): 6 s (75 k-points) and 11 s (243 k-points) on 4 vCPUs (AMD EPYC).", "r²SCAN single point with band energies, 2 runs (7 atoms, 147 k-points): 9 s (bands at 7 k-points) and 12 s (bands at 66 k-points) on 4 vCPUs (AMD EPYC).", "r²SCAN+SOC single point with band energies, 3 runs (7 atoms, 100 k-points): from 10 s (bands at 30 k-points) to 28 s (bands at 123 k-points) on 16 vCPUs (AMD EPYC), summing to 53 s.", "r²SCAN+SOC single point with band energies (7 atoms, 100 k-points, bands at 12 k-points): 15 s on 4 vCPUs (AMD EPYC).", "Gaussian-process model of a hybrid's correction to the bands, 3 runs: 1 to 2 s each on 4 vCPUs (Intel Xeon), summing to 5 s.", "HSE06+SOC single point with band energies, 2 runs (7 atoms, 75 k-points, light settings): 77 s (bands at 12 k-points) and 1.7 min (bands at 18 k-points) on 16 vCPUs (AMD EPYC).", "BoltzTraP2, band interpolation and Boltzmann transport (7 atoms, 8 bands, 199 irreducible k-points): 3 s on 4 vCPUs (Intel Xeon).", "BoltzTraP2, band interpolation and search for valleys (7 atoms, 8 bands, 199 irreducible k-points): 2 s on 4 vCPUs (Intel Xeon).", "Together these used 66 vCPU-minutes."]}}